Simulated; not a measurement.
{"formula": "TbCl2F", "space_group": "C2/c", "property": "elastic stiffness", "method": {"name": "r²SCAN, from the stresses under strains of about 1% with the atoms relaxed, at 0 K", "program": "our DFT code", "known_error": "In our tests of r²SCAN on semiconductors and insulators without moments, the bulk modulus was typically 6% from the measured one (167 crystals), and the shear modulus 4%, mostly too high (57)."}, "notes": ["The constants are the independent ones, in Voigt's notation, with x along a and y in the plane of a and b.", "The first three moduli are a polycrystal's, as Hill's means of Reuss's and Voigt's bounds, and they give the sound speeds and the Debye temperature. The hydrostatic bulk modulus is a single crystal's, in the limit of zero pressure. The minimum conductivity is Cahill's estimate of what vibrations alone would carry in the same solid fully disordered, at high temperature, and isn't the crystal's.", "An elastically stable crystal can still have unstable vibrations.", "With 4f held in the core, any softening from those electrons' order or their response to a strain is left out. In our tests on 19 such crystals of trivalent lanthanides, eight of them elements, the bulk modulus was typically 4% from the measured one.", "The remaining notes are on the crystal's structure and ground state.", "Tb is calculated as trivalent, with its 4f electrons held in the core, so their moment and levels are left out. Its PAW file is pslibrary's, regenerated with an added f projector that was set by agreement with VASP.", "Tb's filled 4f level can really lie above the anions' bands, and narrow the gap greatly.", "The gap in r²SCAN is usually too narrow, unless a real 4f level lies inside it."], "caution": "Some of these results are doubtful; see the notes after them.", "values": {"bulk_modulus_GPa": 63.6, "shear_modulus_GPa": 25.6, "young_modulus_GPa": 67.7, "poisson_ratio": 0.32, "elastically_stable": true, "elastic_constants_GPa": {"C11": 110, "C12": 47.0, "C13": 58.0, "C22": 76.3, "C23": 46.5, "C33": 116, "C44": 45.5, "C55": 21.4, "C66": 35.6, "C15": 10.8, "C25": -14.5, "C35": -7.2, "C46": -16.2}, "density_g_per_cm3": 4.99, "hydrostatic_bulk_modulus_GPa": 59.8, "bulk_modulus_bounds_GPa": [59.8, 67.3], "shear_modulus_bounds_GPa": [20.6, 30.6], "universal_anisotropy_index": 2.5, "bulk_over_shear_modulus": 2.48, "young_moduli_along_x_y_z_GPa": [51.7, 37.1, 75.3], "linear_compressibilities_along_x_y_z_per_TPa": [1.27, 11.6, 3.85], "longitudinal_sound_speed_km_per_s": 4.43, "transverse_sound_speed_km_per_s": 2.27, "mean_sound_speed_km_per_s": 2.54, "debye_temperature_K": 275, "minimum_lattice_thermal_conductivity_W_per_m_K": 0.66}, "structure": {"cell": {"a": 8.884, "b": 5.808, "c": 6.827, "beta": 109.79}, "sites": [["Tb", "4e", 0, 0.2316, 0.25], ["Cl", "8f", 0.1896, 0.4732, 0.6059], ["F", "4a", 0, 0, 0]], "relaxed_in": "r²SCAN", "starting_structure": "a calculated one from the Materials Project"}, "ground_state": {"method": "r²SCAN", "program": "our DFT code", "energy_above_hull_meV_per_atom": 2, "magnetic_order_without_4f_moments": "none"}, "notes_on_the_results": {"notes": ["The crystal is so anisotropic that its polycrystal's shear modulus, and what follows from that, is only a rough guide."]}, "run_times": {"this_property": ["Our DFT code, r²SCAN relaxation in a fixed cell for the elastic constants, 9 runs (8 atoms, 147 k-points): from 6 s (1 step) to 16 s (4 steps) on 16 vCPUs (AMD EPYC), summing to 1.7 min."]}}